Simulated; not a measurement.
{"formula": "La2SnO5", "space_group": "Pbam", "property": "Bader charges", "method": {"name": "r²SCAN, with Bader's analysis of the density", "program": "our DFT code", "known_error": "In our tests on over 100 crystals, our DFT code's and VASP's mean charges of an element differed by 0.01 e in the median, and by about 0.3 e at most, in perchlorates, where our DFT code's match a calculation with all the electrons."}, "notes": ["A Bader charge is not an oxidation state: in a salt it's usually smaller, and in an alloy it also counts how the atoms share the space.", "Our own script averages the atoms' charges, and gives any maximum of the density on a bond between two like atoms of a non-metal or metalloid to those atoms.", "The values leave out spin–orbit coupling.", "The remaining notes are on the crystal's structure and ground state.", "The gap in r²SCAN is typically 20 to 30% too narrow, by our tests."], "values": {"mean_charges_e": {"La": 2.12, "Sn": 2.47, "O": -1.34}, "mean_basin_volumes_Å3": {"La": 17.0, "Sn": 10.7, "O": 12.9}}, "structure": {"cell": {"a": 6.606, "b": 9.72, "c": 3.393}, "sites": [["La", "4g", 0.0582, 0.3322, 0], ["Sn", "2b", 0, 0, 0.5], ["O", "2d", 0, 0.5, 0.5], ["O", "4g", 0.1692, 0.0732, 0], ["O", "4h", 0.1455, 0.8111, 0.5]], "relaxed_in": "r²SCAN", "starting_structure": "a calculated one from the Open Quantum Materials Database"}, "ground_state": {"method": "r²SCAN", "program": "our DFT code", "energy_above_hull_meV_per_atom": 80, "magnetic_order": "none"}, "run_times": {"this_property": ["Our DFT code, r²SCAN single point with Bader charges (16 atoms, 180 k-points): 29 s on 4 vCPUs (AMD EPYC)."]}}